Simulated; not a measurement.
{"formula": "ScTi2AlC", "space_group": "P4/mmm", "property": "Bader charges", "method": {"name": "r²SCAN, with Bader's analysis of the density", "program": "our DFT code", "known_error": "In our tests on over 100 crystals, our DFT code's and VASP's mean charges of an element differed by 0.01 e in the median, and by about 0.3 e at most, in perchlorates, where our DFT code's match a calculation with all the electrons."}, "notes": ["A Bader charge is not an oxidation state: in a salt it's usually smaller, and in an alloy it also counts how the atoms share the space.", "Our own script averages the atoms' charges, and gives any maximum of the density on a bond between two like atoms of a non-metal or metalloid to those atoms.", "Electrons between the atoms, as in an electride, count as an atom's unless the density has a maximum there."], "values": {"mean_charges_e": {"Sc": 1.49, "Ti": 1.24, "Al": -1.61, "C": -2.36}, "mean_basin_volumes_Å3": {"Sc": 10.8, "Ti": 12.0, "Al": 28.2, "C": 15.0}}, "structure": {"cell": {"a": 4.209, "c": 4.405}, "sites": [["Sc", "1a", 0, 0, 0], ["Ti", "2e", 0, 0.5, 0.5], ["Al", "1c", 0.5, 0.5, 0], ["C", "1b", 0, 0, 0.5]], "relaxed_in": "r²SCAN", "starting_structure": "a calculated one from the Alexandria database"}, "ground_state": {"method": "r²SCAN", "program": "our DFT code", "energy_above_hull_meV_per_atom": 39, "magnetic_order": "none"}, "run_times": {"this_property": ["Our DFT code, r²SCAN single point with Bader charges (5 atoms, 1,134 k-points): 11 s on 4 vCPUs (AMD EPYC)."]}}